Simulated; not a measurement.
{"formula": "CuAlO2", "space_group": "P6_3/mmc", "property": "point defect", "of": {"defect": "interstitial H"}, "method": {"name": "HSE06 supercell at one k-point, with the atoms held where r²SCAN left them after a search in PBEsol, and corrected for its size", "program": "VASP 6.6.1, with our DFT code for the band gap and the permittivities, and pydefect 0.10.1 for the correction", "known_error": "Hydrogen's levels were 0.09 eV from measured ones on average in eight semiconductors, though in wide gaps it came out deep where a shallow state is also seen."}, "notes": ["Charges from +1 to −1 were calculated, in a supercell of 96 atoms whose images lie 9.9 Å apart. There, at one mean-value k-point, away from Γ, VASP relaxed eleven defect structures with PBEsol, and then, with r²SCAN, the best at each charge that the defect held. A relaxation stops, often at its first step in the second functional, once it is predicted to gain under 4 meV more in the first or 8 meV in the second, and that gain is counted. One that runs out of steps may have up to 50 meV left. The size correction (after Kumagai and Oba) uses a static permittivity of 6.7 to 10.2 by axis.", "Only its likeliest places were calculated, so a lower one may have been missed. Only the nearest neighbours are listed, so longer bonds may be left out.", "The remaining notes are on the crystal's structure and ground state.", "r²SCAN puts Cu's and Ag's filled d levels too high, so such a compound's gap is typically 0.8 to 1.5 eV too narrow, and can close."], "caution": "Some of these results are doubtful; see the notes after them.", "structure": {"cell": {"a": 2.845, "c": 11.295}, "sites": [["Cu", "2c", "1/3", "2/3", 0.25], ["Al", "2a", 0, 0, 0], ["O", "4f", "1/3", "2/3", 0.0853]], "relaxed_in": "r²SCAN", "starting_structure": "a measured one from the Crystallography Open Database"}, "values": {"host_band_gap_eV": 3.49, "stable_charges": [1, 0, -1], "transition_levels": [{"charges": "+1/0", "above_valence_band_eV": 0.76, "below_conduction_band_eV": 2.73}, {"charges": "0/-1", "above_valence_band_eV": 2.27, "below_conduction_band_eV": 1.23}]}, "ground_state": {"method": "r²SCAN", "program": "our DFT code", "energy_above_hull_meV_per_atom": 0, "magnetic_order": "none"}, "notes_on_the_results": {"notes": ["VASP then ran HSE06 on three of the defect's structures and on the perfect cell, with the atoms held. Those are the states that were stable in r²SCAN or might become so, and the hybrid hasn't tested any other charge. The valence-band top is the perfect cell's highest level, moved by r²SCAN's step from its k-point to the true top, and the gap of 3.5 eV is HSE06's by our DFT code.", "As the Fermi level rises through the gap, the defect's charge goes from +1 to 0, then −1. (+1/0) lies 0.76 eV above the valence-band top and 2.73 eV below the conduction-band bottom. (0/−1) lies 2.27 eV above the valence-band top and 1.23 eV below the conduction-band bottom.", "Counting from the valence-band top, the study from r²SCAN's energies, in the same gap, has (+1/0) at 1.25 eV; (0/−1) at 2.46 eV.", "At a charge of +1, it has 3 Cu at 1.67 Å. At a charge of 0, with one unpaired electron and 75% of the atoms' spin on three Cu and one H, it has 3 Cu at 1.67 Å. At a charge of −1, it has 3 Cu at 1.68 Å.", "HSE06 often makes so wide a gap too narrow, by a few tenths of an eV or, in the widest, by over 2 eV, so levels may lie further from one edge or both than is given, and one just inside the true gap may be missed."]}, "run_times": {"this_property": ["Our DFT code, r²SCAN single point (8 atoms, 128 k-points): 3 s on 4 vCPUs (AMD EPYC 9R45).", "Our DFT code, HSE06 single point with band energies (8 atoms, 128 k-points, bands at 4 k-points): 19 s on 16 vCPUs (Intel Xeon).", "Our DFT code, r²SCAN single point with band energies (8 atoms, 300 k-points, bands at 4 k-points): 5 s on 4 vCPUs (Intel Xeon 6975P-C).", "Our DFT code, r²SCAN DFPT Γ-point phonons, permittivity and Born charges with their ground state (8 atoms, 300 k-points, further k-points of its own for the field's response): 28 s on 4 vCPUs (AMD EPYC 9R45).", "pydefect, finite-size charge corrections, 13 runs: 2 to 3 s each on 4 vCPUs (AMD EPYC), summing to 37 s.", "Its runs, timed or not, include those on the perfect crystal, and the semilocal search for the defect's structures."]}}